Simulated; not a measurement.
{"formula": "Rb2Sm2PaTe6", "space_group": "C2/m", "property": "magnetic ground state among collinear orders", "method": {"name": "r²SCAN+rVV10", "program": "our DFT code", "known_error": "On compounds of Ce, Yb and the actinides in our tests, it told rightly whether a magnet has a net moment or is an antiferromagnet in 29 of 41, and gave moments to 30 of 43 that have no magnetic order. Its competing phases and elements may have used any of our builds. Put on one zero, their energies agreed within 0.13 meV per atom in nine of ten, but about one magnetic run in fifty ended in another state."}, "notes": ["The moments are spins alone, and a site's is that within a sphere whose radius is about 0.4 of its atom's shortest bond.", "The values with spin–orbit coupling rest on a further run, with no atom moved and the spins started along c. All the others leave it out. That run, and the one without it on the same k-points, are VASP's in r²SCAN, since our DFT code can't add it with our PAW files that hold 4f electrons in the core. VASP's hold them there too.", "Few compounds of Pa have been made, so a missing competing phase is likelier than usual.", "Sm is calculated as trivalent, with its 4f electrons held in the core, so their moment and levels are left out. Its PAW file is pslibrary's, regenerated with an added f projector that was set by agreement with VASP.", "Sm's empty 4f level may really lie below the conduction band, and narrow the gap.", "A partly filled 5f shell has several states in r²SCAN, and a calculation can end in one that is up to 0.1 eV per atom above the lowest, with another gap and another ranking of the magnetic orders.", "The moments on protactinium are the spins alone, without the orbital moment, which opposes the spin and is usually as large or larger. The real moments on protactinium, and their order, may be quite different, or they may vanish.", "With moments on an open 5f shell, the gap in r²SCAN+rVV10 was typically one to two thirds of HSE06's in our tests, both without spin–orbit coupling, which may narrow them.", "With spin–orbit coupling a gap in r²SCAN+rVV10 is usually too narrow, so it needn't be nearer the real one than the gap without.", "The ground state's values with spin–orbit coupling are our DFT code's without it, plus the changes that VASP finds in r²SCAN, since our DFT code can't add it with our PAW files that hold 4f electrons in the core."], "caution": "Some of these results are doubtful; see the notes after them.", "values": {"magnetic_order_without_4f_moments": "ferromagnetic", "kind_of_order_is_decided_in_this_method": false, "net_moment_without_4f_moments_μB_per_formula_unit": 1.0, "magnetisation_without_4f_moments_T": 0.026, "site_moments_without_4f_moments_μB": {"Pa": 1.05}, "with_spin_orbit": {"sizes_of_spin_moments_without_4f_moments_μB": {"Pa": 1.02}, "net_spin_moment_without_4f_moments_μB_per_formula_unit": 0.95}, "without_it_on_the_same_k_points": {"sizes_of_spin_moments_without_4f_moments_μB": {"Pa": 1.07}, "net_spin_moment_without_4f_moments_μB_per_formula_unit": 1.0}, "list_of_orders": [{"order": "spins opposed in none of the Pa–Pa pairs at 7.76 Å and all at 8.99 Å", "energy_meV_per_magnetic_atom": 0.0}, {"order": "parallel spins", "energy_meV_per_magnetic_atom": 0}, {"order": "spins opposed in half of the Pa–Pa pairs at 7.76 Å and none at 8.99 Å", "energy_meV_per_magnetic_atom": 0.7}, {"order": "spins opposed in half of the Pa–Pa pairs at 7.76 Å and all at 8.99 Å", "energy_meV_per_magnetic_atom": 0.7}, {"order": "spins opposed in all of the Pa–Pa pairs at 7.76 Å and none at 8.99 Å", "energy_meV_per_magnetic_atom": 0.9}]}, "structure": {"cell": {"a": 7.768, "b": 13.438, "c": 8.988, "beta": 106.99}, "sites": [["Rb", "4g", 0, 0.168, 0], ["Sm", "4h", 0, 0.3327, 0.5], ["Pa", "2c", 0, 0, 0.5], ["Te", "4i", 0.2619, 0, 0.2969], ["Te", "8j", 0.2347, 0.1633, 0.7044]], "relaxed_in": "r²SCAN+rVV10", "starting_structure": "a calculated one from the Alexandria database"}, "ground_state": {"method": "r²SCAN+rVV10", "program": "our DFT code", "energy_above_hull_meV_per_atom": 12}, "notes_on_the_results": {"notes": ["By their coarse meshes of k-points, the list's energies can be several meV off.", "The magnetic order is undecided, since the lowest states are too close to rank with confidence. One of them has opposed spins and no net moment, and the values are for another. The spins lie 7.8 Å or more apart and hardly couple, so they would be paramagnetic at all but the lowest temperatures.", "This is the lowest state found from seven collinear starts. The list's distances and energies, per Pa, are from rougher runs with fewer k-points, on the structure relaxed from parallel spins. With the full k-points, and relaxed only where that promised a gain, the best other state lies within 0.1 meV per Pa of it. The list leaves out further states, from +1.0 up.", "The ground state's band edges weren't searched for again with spin–orbit coupling, so its gap with that may be too wide."]}}